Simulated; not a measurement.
{"formula": "Ta4N5", "space_group": "I4/m", "property": "phonon-limited electrical resistivity", "method": {"name": "Harmonic phonons and their coupling to the electrons by linear response in r²SCAN, without spin–orbit coupling, and then the Boltzmann equation, whose result our own script scales to the converged plasma energy", "program": "dft", "known_error": "In our tests it gave 0.35 to 1.6 times the measured resistivities of 37 compounds, and typically 0.85 times."}, "notes": ["The mesh of phonons stands for a supercell 13 Å wide. The electrons' smearing of 0.4 eV, with which the phonons were calculated, can hide a weak charge-density wave.", "The resistivity that is given without an axis is the inverse of the conductivity's mean over directions, the mean free path is a mean too, and the plasma energy a root mean square.", "In our tests on 20 superconductors, λ in r²SCAN was typically 1.5 times the value inferred from experiment."], "caution": "Some of these results are doubtful; see the notes after them.", "values": {"resistivity_300K_microohm_cm": 78, "resistivity_by_axis_300K_microohm_cm": {"a": 110, "c": 47}, "resistivity_rise_300K_percent_per_K": 0.36, "resistivity_77K_microohm_cm": 16, "resistivity_of_8nm_wire_along_best_of_three_axes_300K_microohm_cm": 53, "current_weighted_mean_free_path_300K_nm": 3.1, "drude_lifetime_300K_fs": 2.2, "electronic_thermal_conductivity_by_wiedemann_franz_300K_W_per_m_K": 9.4, "plasma_energy_eV": 5.3, "root_mean_square_fermi_speed_1e6_m_per_s": 0.87, "states_of_both_spins_at_fermi_level_per_eV_per_atom": 0.16, "electron_phonon_coupling_lambda": 1.47, "transport_electron_phonon_coupling": 2.37, "phonon_energy_below_which_half_of_the_transport_coupling_lies_meV": 8.3}, "structure": {"cell": {"a": 6.866, "c": 4.264}, "sites": [["Ta", "8h", 0.1055, 0.2829, 0], ["N", "2a", 0, 0, 0], ["N", "8h", 0.1915, 0.5918, 0]], "relaxed_in": "r²SCAN", "starting_structure": "a calculated one from the Materials Project"}, "ground_state": {"method": "r²SCAN", "program": "dft", "energy_above_hull_meV_per_atom": 52, "magnetic_order": "none"}, "notes_on_the_results": {"notes": ["A separate calculation in PBEsol, with spin–orbit coupling, gave 37 μΩ cm at 300 K, so either value may be well off.", "In μΩ cm, the resistivity is 1207 times the transport coupling, λ_tr, over the square of the plasma energy in eV, times 0.95 for how fully 300 K excites the phonons, and times 0.82 for the rest: the current favours the states that scatter least, and the bands change within kT of the Fermi level. The rise with temperature and the value at 77 K are by Ziman's formula, which at 77 K lay 10 to 80% above the full Boltzmann equation in our tests.", "The wire is a square one along c, the best of three directions at right angles, whose walls scatter every electron diffusely.", "The mean free path isn't scaled to the converged plasma energy, and its convergence with the mesh for the Fermi surface wasn't checked. With an eighth of the points on the mesh for the Fermi surface, the resistivity comes out within 1%, and the wire's differs by 4%. The full mesh's density of states is within 3% of the converged one. On a wider mesh of phonons, the softest weren't settled, so it may be nearly unstable. The phonons were calculated directly at none of the wavevectors that would double the primitive cell, so an instability there could be missed. Correcting the interpolated phonons on a finer mesh of k-points moves λ by 20%, so it is rougher than usual.", "Its λ is over 1.3, and one so large is often overstated. In our test, three compounds with one got about two to four times the λ that measurements give. The resistivity rises with λ. Spin–orbit coupling is left out, which may matter with Ta."]}, "run_times": {"this_property": ["r²SCAN single point, 2 runs (9 atoms): 3 s (96 k-points) and 11 s (864 k-points) on 4 vCPUs (AMD EPYC).", "r²SCAN relaxation (9 atoms, 360 k-points, 4 steps): 10 s on 16 vCPUs (AMD EPYC).", "r²SCAN DFPT electron–phonon coupling with its ground state, Boltzmann resistivity and Eliashberg equations, 2 runs (9 atoms): 55 min (9×9×9 k-mesh, 3×3×3 q-mesh, 20×20×20 fine k- and q-mesh) and 85 min (360 k-points, 45-point q-mesh, 9,720-point fine k- and q-mesh) on 60 vCPUs (AMD EPYC).", "Together these used 140 vCPU-hours."]}}